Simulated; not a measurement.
{"formula": "CsLaS2", "space_group": "R-3m", "property": "lattice thermal conductivity", "of": {"temperature_K": 300}, "method": {"name": "the phonons' Boltzmann equation with three-phonon, four-phonon and isotope scattering, and wave-like tunnelling between branches, on forces from r²SCAN+rVV10", "program": "The DFT code, phono3py 4.13 and FourPhonon 1.3, with our own scripts for the force constants", "known_error": "In our test of r²SCAN near 300 K on 44 crystals that are bonded in three dimensions, it lay typically 13% above single crystals' measured values and 50% above polycrystals', and one in ten was off by a factor of 2."}, "notes": ["The crystal is taken as perfectly ordered, and any mixing of its elements on one kind of site, as in a solid solution, would usually lower the conductivity, and greatly if their masses differ widely.", "The conductivity is a mean over directions, for the perfect lattice as it is at 0 K, whether or not that survives to this temperature.", "The force constants were fitted to the forces in 108 randomly displaced supercells, with Born charges found by perturbation theory with r²SCAN.", "The strongest bonds set the cubic forces' share, which says little of a loosely held atom.", "The carriers' medians are weighted by the heat that each mode carries, and that of the free path needn't be the product of the other two. These medians follow whichever modes still carry the heat, so more scattering can raise them.", "Branches are counted from the lowest at each wavevector.", "The phonons' mesh has 3,969 wavevectors, and a listed mode's share of the heat is that of all its equivalent wavevectors together. The modes nearest Γ also stand for the longer waves that the mesh misses, so their shares, and those of the lowest frequencies, depend on the mesh.", "Tunnelling between branches is in the conductivity, and is left out of the shares of the heat and of the medians.", "The grains' walls are taken to scatter every phonon. The values by axis within one grain include tunnelling.", "Wavevectors q are in the reciprocal axes of the conventional cell.", "The remaining notes are on the crystal's structure and ground state.", "The gap in r²SCAN+rVV10 is typically 20 to 30% too narrow, by our tests."], "caution": "Some of these results are doubtful; see the notes after them.", "structure": {"cell": {"a": 4.31, "c": 24.087}, "sites": [["Cs", "3a", 0, 0, 0], ["La", "3b", 0, 0, 0.5], ["S", "6c", 0, 0, 0.2298]], "relaxed_in": "r²SCAN+rVV10", "starting_structure": "a calculated one from the Materials Project"}, "values": {"conductivity_W_per_m_K": 3.2, "conductivity_by_axis_W_per_m_K": {"a": 3.5, "b": 3.5, "c": 2.5}, "isotopically_pure_conductivity_W_per_m_K": 3.2, "conductivity_in_100_nm_grains_W_per_m_K": 2.3, "conductivity_by_axis_within_one_100_nm_grain_W_per_m_K": {"a": 2.7, "b": 2.7, "c": 1.5}, "frequency_below_which_heat_is_carried_in_100_nm_grains_cm-1": {"50%": 58, "90%": 117}, "percent_of_heat_by_the_lowest_three_branches_in_100_nm_grains": 55, "lattice_thermal_diffusivity_mm2_per_s": 2.6, "isochoric_heat_capacity_MJ_per_m3_K": 1.23, "heat_carriers": {"median_free_path_nm": 19, "median_speed_km_per_s": 2.0, "median_lifetime_ps": 12, "percent_of_heat_capacity_that_carries_half_the_heat": 3.8}, "frequency_below_which_heat_is_carried_cm-1": {"50%": 50, "90%": 111}, "percent_of_heat_by_frequency_cm-1": {"0 to 20": 15, "20 to 40": 25, "40 to 60": 23, "60 to 80": 12, "80 to 100": 11, "100 to 120": 7, "120 to 140": 3, "over 140": 4}, "percent_of_heat_by_branch": {"1": 23, "2": 24, "3": 17, "4": 8, "5": 17, "6": 8, "7 to 12": 4}, "modes_that_carry_the_most_heat": [{"branch": 2, "at": "q = (1/21, 0, 1/3)", "equivalent_wavevectors": 6, "frequency_cm-1": 15, "speed_km_per_s": 2.4, "lifetime_ps": 140, "percent_of_heat": 2.2}, {"branch": 1, "at": "q = (0, 1/21, 1/3)", "equivalent_wavevectors": 6, "frequency_cm-1": 15, "speed_km_per_s": 2.4, "lifetime_ps": 150, "percent_of_heat": 2.2}, {"branch": 3, "at": "q = (0, 0, 1/3)", "equivalent_wavevectors": 2, "frequency_cm-1": 19, "speed_km_per_s": 4.0, "lifetime_ps": 110, "percent_of_heat": 2.0}, {"branch": 3, "at": "q = (1/21, 0, 0)", "equivalent_wavevectors": 6, "frequency_cm-1": 18, "speed_km_per_s": 4.1, "lifetime_ps": 44, "percent_of_heat": 2.0}, {"branch": 3, "at": "q = (0, 1/21, 1/3)", "equivalent_wavevectors": 6, "frequency_cm-1": 24, "speed_km_per_s": 3.7, "lifetime_ps": 44, "percent_of_heat": 1.6}, {"branch": 1, "at": "q = (1/21, 0, 1/3)", "equivalent_wavevectors": 6, "frequency_cm-1": 12, "speed_km_per_s": 1.9, "lifetime_ps": 150, "percent_of_heat": 1.4}, {"branch": 2, "at": "q = (1/21, 0, 0)", "equivalent_wavevectors": 6, "frequency_cm-1": 10, "speed_km_per_s": 2.5, "lifetime_ps": 75, "percent_of_heat": 1.3}, {"branch": 3, "at": "q = (1/21, 0, 1/3)", "equivalent_wavevectors": 6, "frequency_cm-1": 26, "speed_km_per_s": 4.1, "lifetime_ps": 24, "percent_of_heat": 1.1}], "heat_capacity_weighted_anharmonic_linewidth_percent_of_frequency": 1.7, "cubic_forces_at_classical_thermal_displacements_percent_of_harmonic": 22, "four_phonon_percent_of_heat_carrying_phonons_scattering": 11, "tunnelling_percent_of_conductivity": 2}, "ground_state": {"method": "r²SCAN+rVV10", "program": "dft", "energy_above_hull_meV_per_atom": 0, "magnetic_order": "none"}, "notes_on_the_results": {"notes": ["The conductivity would be 16% higher without four-phonon scattering, and 4% lower in the relaxation-time approximation.", "Our own correction for the longest sound waves, which phono3py's mesh samples poorly, gives 6% of the conductivity.", "By the fitted force constants, the lowest optical mode at Γ is 58 cm⁻¹, moving the atoms mostly perpendicular to c, with 60% of its kinetic energy on Cs and 34% on La; and the lowest mode of the waves that double the cell, at q = (0, 0, 3/2), is 39 cm⁻¹, moving the atoms mostly perpendicular to c, with 76% of its kinetic energy on La and 24% on S. Under 40 cm⁻¹ the fit can be off by tens of cm⁻¹, and can hide a weak instability. A mode can be low because its atoms are heavy, so these shares needn't show which atom is held most loosely.", "A separate calculation of its harmonic spectrum, by frozen waves, found no imaginary mode at its own wavevectors."]}, "run_times": {"this_property": ["Drawing of randomly displaced supercells: 1 s on 4 vCPUs (AMD EPYC).", "r²SCAN+rVV10 single point, 58 runs: from 6 s (28 atoms, 2×2×2 k-mesh) to 21 s (32 atoms, 18 k-points) on 16 vCPUs (AMD EPYC), summing to 9.8 min.", "r²SCAN+rVV10 single point, 54 runs: from 6 s (16 atoms, 2×2×2 k-mesh) to 22 s (24 atoms, 2×2×2 k-mesh) on 4 vCPUs (AMD EPYC), summing to 12 min.", "r²SCAN DFPT permittivity and Born charges with their ground state (4 atoms, 196 k-points, further k-points of its own for the field's response): 15 s on 4 vCPUs (AMD EPYC).", "phono3py and FourPhonon, phonon Boltzmann transport with three-phonon scattering and randomly sampled four-phonon processes, after a fit of force constants to given forces (4 atoms, 3,969 three-phonon q-points): 4.1 min on 16 vCPUs (AMD EPYC).", "Together these used 4.5 vCPU-hours."]}}